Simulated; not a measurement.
{"material": "amorphous SiO₂/largely crystalline HfO₂ with an oxide layer of Nd", "family": "dipole layers between amorphous silica and largely crystalline hafnia", "design": {"dopant": "Nd", "codopant": null, "share": 50}, "added_cations_1e14_per_cm2": {"Nd": 7.26}, "method": "Learned potentials made this structure. NEP89 quenched the two films, and PET-MAD relaxed them, and then, with every mass set to 25 u, melted the middle of the stack at 5000 K, held it at 3200 K for 4.5 ps, cooled it to 1400 K in 9 ps and then to 100 K, and relaxed it. r²SCAN in our DFT code at 500 eV (PAW, Γ point, dipole correction) then relaxed it for up to 12 steps, towards 0.12 eV/Å. Atoms tagged 0 stayed where the potentials put them, and those tagged 2 moved as one body. The undoped stacks' and crystalline oxides' values were calculated beforehand in our DFT code, with the same PAW files. A threshold shift is the vacuum step of a blank, which is the same stack with a layer of HfO₂, less this stack's. The learned potential is poor for open 4f shells, so it melted La in place of Nd, and only the DFT relaxation tells the two apart. There Nd is trivalent, with its 4f electrons held in the core, so their levels are left out of the gap.", "check_against_measurements": "This method missed its check: for six elements, differences between mean shifts were 0.32 V off, where 0.25 was allowed and predicting no change gives 0.44. That supports a large change's direction, and not its size. The other quantities are unchecked. No measured shift was compared for Nd.", "limits": "There is no silicon channel, gate metal or fixed charge, and the layer was put at the interface by hand. The potentials have no explicit long-range electrostatics. PET-MAD's energies favour large dipoles more than r²SCAN's do, so it probably exaggerates differences between layers. The slab's free faces can set its gap. The melt's height is fixed by an assumed volume for each oxide, which the added thickness mostly repeats.", "note": "This is one small glass. Its step scatters from glass to glass by 0.6 to 1.2 V, depending on the layer, so only the mean of many is a prediction. A state's shares are as our DFT code divides it among the atoms, and another division would give other shares.", "caution": "Some of these results are doubtful; see the notes after them.", "zero_of_the_shifts": "The blank only adds HfO₂ to HfO₂, which should shift nothing, yet its vacuum step lies 0.26 ± 0.05 V from that of the stack with no layer, for an unknown cause. So the zero of these shifts is unsure by about that much, and those from the blank were mostly more negative than the measured ones.", "threshold_shift_of_all_cells_V": {"mean": -0.508, "standard_error": 0.069, "cells": 127, "mean_from_the_stack_with_no_layer": -0.242}, "r2SCAN": {"vacuum_step_hafnia_less_silica_eV": -1.175, "slab_gap_eV": 4.355, "highest_filled_state_shares": {"Si": 0.01, "O": 0.96, "Hf": 0.01, "Nd": 0.02}, "lowest_empty_state_shares": {"Si": 0.0, "O": 0.44, "Hf": 0.52, "Nd": 0.03}, "threshold_shift_V": -0.353, "largest_force_left_eV_per_angstrom": 0.294, "dopants": {"Nd": {"effective_coordination_number": 5.06, "oxygen_bond_angstrom": 2.372, "share_of_its_oxygens_on_Si": 0.62, "share_of_its_oxygens_on_Hf": 0.56}}, "Si_O_Si_bridges": 39, "oxygens_on_one_Si": 18, "O_O_bonds": 0}, "structure_from_the_learned_potentials": {"cell_angstrom": [10.5, 10.5, 30.0], "elements": "Si O O O O O O O O O Si O Si O O Si Si Si O O O O Si O O O O O Si O O Si O O O Si Si O O O O O O O O Si O Si O O Si Si Si O Si Si Si Si O O Si O O Si O O O Si O O Si O O O Hf Hf Hf O O Hf Hf O O O O Hf O O O Hf O O Hf O O O Hf O O Hf Hf Hf O Hf O O O O Hf O Hf O O O Hf Hf O O O O Hf O Hf O Hf O O O O Hf O O O O O O O Hf O O O O Hf Hf Nd O O O O O O Nd O O Nd O Nd Nd O O O Nd Nd Nd", "tags": "10111111100010110000100100100100111111000100100010111111100011001100011121121111111122221112121212122121122122222111212221212212122211211121122211111111111111111111", "positions_angstrom": [[6.579, 4.369, 11.926], [1.604, 3.578, 8.89], [8.868, 1.674, 9.936], [2.272, 4.285, 11.451], [7.352, 4.968, 15.283], [8.406, 9.601, 9.988], [8.972, 8.831, 12.33], [5.846, 4.684, 10.504], [5.248, 9.575, 10.889], [5.848, 6.997, 9.253], [1.526, 3.075, 7.357], [8.261, 9.441, 5.626], [9.633, 1.683, 11.358], [1.726, 1.472, 7.292], [9.85, 6.306, 12.352], [0.596, 6.711, 13.317], [8.939, 3.014, 6.272], [4.393, 4.19, 7.299], [9.164, 0.213, 7.749], [5.529, 4.785, 6.24], [0.743, 2.089, 14.44], [5.599, 0.946, 6.454], [9.341, 0.075, 6.131], [0.395, 8.483, 10.3], [7.541, 5.536, 7.81], [2.897, 3.779, 6.693], [4.959, 3.992, 15.202], [0.413, 10.182, 5.869], [8.28, 0.438, 9.069], [1.884, 7.165, 12.412], [4.138, 5.215, 8.532], [7.196, 8.347, 6.258], [10.436, 5.056, 10.136], [1.0, 5.551, 14.393], [10.443, 0.217, 11.385], [3.138, 10.274, 16.23], [1.766, 9.052, 9.634], [6.116, 2.982, 12.528], [1.435, 9.415, 8.109], [3.192, 10.084, 6.221], [8.231, 4.339, 5.568], [4.331, 8.053, 13.124], [5.116, 2.912, 7.995], [6.744, 0.899, 8.784], [8.326, 6.714, 10.111], [7.1, 5.345, 6.25], [7.702, 2.66, 7.295], [7.386, 6.855, 8.754], [2.593, 10.295, 10.364], [7.171, 6.848, 5.57], [1.115, 3.926, 10.418], [4.871, 5.793, 9.845], [1.245, 1.92, 15.96], [8.763, 1.569, 12.701], [4.028, 9.555, 9.894], [9.23, 5.618, 11.025], [9.678, 9.312, 10.993], [1.708, 10.411, 6.853], [7.702, 8.119, 7.787], [9.097, 1.572, 5.48], [5.855, 5.274, 14.692], [0.062, 2.354, 17.008], [4.488, 10.1, 8.45], [6.295, 1.896, 7.592], [3.136, 8.151, 9.582], [7.036, 1.902, 16.453], [5.653, 8.899, 6.276], [4.717, 10.113, 6.841], [10.487, 3.394, 6.783], [4.158, 6.46, 11.117], [3.466, 6.8, 12.552], [3.665, 5.634, 13.62], [4.717, 5.945, 24.52], [1.136, 6.044, 20.857], [5.03, 9.385, 18.847], [6.156, 9.448, 22.993], [0.19, 2.392, 19.074], [8.794, 9.25, 20.366], [0.261, 7.989, 14.307], [7.535, 0.6, 20.399], [2.512, 7.666, 20.289], [10.117, 5.743, 17.256], [9.149, 1.029, 19.259], [3.691, 9.532, 20.387], [2.275, 5.947, 24.469], [0.905, 2.447, 22.988], [9.967, 9.447, 24.52], [5.041, 0.698, 22.702], [0.856, 7.688, 18.832], [7.696, 10.468, 16.965], [4.233, 0.278, 15.125], [10.29, 7.697, 22.705], [5.039, 8.694, 14.952], [5.042, 7.696, 22.706], [3.758, 0.162, 17.707], [10.291, 4.198, 22.704], [10.355, 9.566, 19.165], [2.275, 2.448, 24.461], [6.358, 5.922, 20.873], [8.821, 4.196, 24.097], [6.158, 2.447, 22.998], [7.47, 4.327, 20.263], [9.967, 5.946, 24.519], [7.462, 7.687, 20.453], [6.1, 9.327, 16.65], [5.041, 4.196, 22.705], [2.317, 0.695, 22.506], [6.384, 7.854, 18.81], [0.906, 5.948, 22.994], [2.275, 9.451, 24.466], [3.569, 4.195, 24.094], [7.526, 2.45, 24.476], [7.569, 4.192, 22.513], [6.782, 2.465, 20.787], [2.876, 4.164, 20.237], [10.464, 5.705, 19.226], [7.569, 0.702, 22.513], [3.897, 4.241, 18.453], [7.568, 7.697, 22.512], [4.716, 9.446, 24.517], [3.569, 0.695, 24.091], [1.141, 9.403, 20.87], [6.155, 5.946, 22.995], [9.262, 3.834, 19.341], [3.57, 7.695, 24.095], [7.526, 9.45, 24.466], [6.28, 9.476, 20.851], [2.319, 4.198, 22.507], [1.308, 4.156, 18.962], [8.82, 7.696, 24.096], [9.969, 2.446, 24.517], [10.29, 0.696, 22.702], [2.645, 2.669, 16.173], [1.572, 0.264, 16.058], [4.716, 2.444, 24.52], [3.65, 6.008, 20.364], [3.655, 7.867, 18.508], [2.541, 0.688, 20.463], [7.526, 5.948, 24.468], [6.746, 4.326, 18.408], [8.744, 6.194, 20.073], [2.318, 7.696, 22.511], [0.906, 9.447, 22.992], [8.821, 0.696, 24.096], [6.587, 8.189, 11.928], [9.345, 9.358, 17.466], [1.119, 2.345, 20.876], [0.3, 2.768, 11.263], [6.406, 9.501, 13.759], [8.173, 4.502, 11.543], [6.448, 0.454, 18.711], [8.499, 3.904, 16.738], [3.11, 8.665, 15.92], [3.685, 2.254, 20.132], [4.774, 2.491, 17.332], [6.247, 5.566, 13.047], [6.686, 1.358, 13.974], [2.618, 3.725, 13.741], [8.448, 0.172, 15.152], [1.231, 0.595, 18.887], [5.423, 6.704, 15.44], [5.074, 6.072, 17.995], [10.224, 10.346, 13.94], [1.077, 7.179, 16.287]]}, "structure_after_r2SCAN": {"cell_angstrom": [10.5, 10.5, 30.0], "elements": "Si O O O O O O O O O Si O Si O O Si Si Si O O O O Si O O O O O Si O O Si O O O Si Si O O O O O O O O Si O Si O O Si Si Si O Si Si Si Si O O Si O O Si O O O Si O O Si O O O Hf Hf Hf O O Hf Hf O O O O Hf O O O Hf O O Hf O O O Hf O O Hf Hf Hf O Hf O O O O Hf O Hf O O O Hf Hf O O O O Hf O Hf O Hf O O O O Hf O O O O O O O Hf O O O O Hf Hf Nd O O O O O O Nd O O Nd O Nd Nd O O O Nd Nd Nd", "tags": "10111111100010110000100100100100111111000100100010111111100011001100011121121111111122221112121212122121122122222111212221212212122211211121122211111111111111111111", "positions_angstrom": [[6.646, 4.325, 11.961], [1.604, 3.578, 8.89], [8.885, 1.683, 9.926], [2.192, 4.466, 11.328], [7.978, 5.114, 15.039], [8.421, 9.594, 9.958], [8.984, 8.849, 12.289], [5.883, 4.648, 10.538], [5.279, 9.468, 10.86], [5.848, 6.997, 9.253], [1.526, 3.075, 7.357], [8.261, 9.441, 5.626], [9.697, 1.677, 11.317], [1.726, 1.472, 7.292], [9.976, 6.358, 12.212], [0.676, 6.781, 13.228], [8.939, 3.014, 6.272], [4.393, 4.19, 7.299], [9.164, 0.213, 7.749], [5.529, 4.785, 6.24], [0.882, 1.959, 14.272], [5.599, 0.946, 6.454], [9.341, 0.075, 6.131], [0.417, 8.442, 10.287], [7.541, 5.536, 7.81], [2.897, 3.779, 6.693], [5.605, 4.184, 15.632], [0.413, 10.182, 5.869], [8.28, 0.438, 9.069], [2.052, 7.152, 12.436], [4.138, 5.215, 8.532], [7.196, 8.347, 6.258], [10.338, 5.031, 9.998], [0.938, 5.607, 14.322], [10.496, 0.207, 11.295], [3.336, 10.187, 16.219], [1.794, 9.003, 9.617], [6.262, 2.943, 12.619], [1.435, 9.415, 8.109], [3.192, 10.084, 6.221], [8.231, 4.339, 5.568], [4.527, 7.869, 13.208], [5.116, 2.912, 7.995], [6.744, 0.899, 8.784], [8.299, 6.738, 10.126], [7.1, 5.345, 6.25], [7.702, 2.66, 7.295], [7.386, 6.855, 8.754], [2.632, 10.221, 10.37], [7.171, 6.848, 5.57], [1.054, 3.989, 10.344], [4.907, 5.76, 9.856], [1.486, 1.869, 15.768], [8.889, 1.54, 12.692], [4.057, 9.479, 9.875], [9.233, 5.634, 10.982], [9.694, 9.293, 10.946], [1.708, 10.411, 6.853], [7.702, 8.119, 7.787], [9.097, 1.572, 5.48], [6.396, 5.334, 14.763], [0.305, 2.303, 16.82], [4.488, 10.1, 8.45], [6.295, 1.896, 7.592], [3.154, 8.092, 9.521], [7.321, 1.763, 16.314], [5.653, 8.899, 6.276], [4.717, 10.113, 6.841], [10.487, 3.394, 6.783], [4.249, 6.447, 11.143], [3.603, 6.655, 12.631], [3.718, 5.409, 13.613], [5.025, 5.705, 24.352], [1.489, 5.777, 20.689], [5.334, 9.157, 18.703], [6.464, 9.208, 22.825], [0.434, 2.162, 18.885], [9.056, 9.041, 20.16], [0.348, 8.084, 14.154], [7.804, 0.378, 20.213], [2.838, 7.452, 20.101], [10.291, 5.557, 17.172], [9.321, 0.734, 18.84], [3.977, 9.298, 20.256], [2.584, 5.707, 24.301], [1.214, 2.208, 22.82], [10.276, 9.207, 24.352], [5.349, 0.458, 22.534], [1.141, 7.456, 18.695], [8.062, 10.349, 16.921], [4.499, 0.26, 15.212], [10.598, 7.458, 22.537], [5.256, 8.643, 14.963], [5.35, 7.456, 22.538], [3.947, 0.055, 17.709], [10.6, 3.958, 22.536], [10.648, 9.329, 19.02], [2.584, 2.208, 24.293], [6.652, 5.705, 20.732], [9.13, 3.956, 23.929], [6.467, 2.207, 22.83], [7.764, 4.122, 20.116], [10.276, 5.707, 24.352], [7.739, 7.435, 20.275], [6.422, 9.257, 16.594], [5.349, 3.956, 22.538], [2.625, 0.455, 22.338], [6.656, 7.583, 18.639], [1.215, 5.708, 22.826], [2.584, 9.211, 24.298], [3.877, 3.955, 23.926], [7.834, 2.21, 24.308], [7.877, 3.953, 22.345], [7.108, 2.245, 20.626], [3.167, 3.961, 20.094], [10.76, 5.442, 19.097], [7.877, 0.462, 22.345], [4.226, 3.903, 18.366], [7.876, 7.457, 22.344], [5.024, 9.206, 24.349], [3.878, 0.455, 23.924], [1.421, 9.176, 20.692], [6.464, 5.706, 22.828], [9.533, 3.59, 19.208], [3.878, 7.456, 23.927], [7.834, 9.21, 24.298], [6.572, 9.242, 20.673], [2.627, 3.959, 22.339], [1.59, 3.88, 18.813], [9.129, 7.456, 23.928], [10.278, 2.206, 24.349], [10.598, 0.456, 22.534], [2.863, 2.683, 15.844], [1.809, 0.238, 15.943], [5.025, 2.204, 24.352], [3.98, 5.8, 20.146], [3.957, 7.673, 18.333], [2.821, 0.465, 20.278], [7.834, 5.708, 24.3], [7.082, 4.264, 18.262], [9.066, 5.962, 19.985], [2.627, 7.457, 22.343], [1.214, 9.207, 22.824], [9.13, 0.457, 23.928], [6.61, 8.109, 11.916], [9.781, 8.994, 17.22], [1.291, 2.038, 20.711], [0.344, 2.801, 11.26], [6.501, 9.487, 13.68], [8.233, 4.502, 11.546], [6.672, 0.296, 18.589], [8.681, 3.798, 16.645], [3.28, 8.602, 15.853], [3.923, 2.061, 20.22], [5.022, 2.338, 16.992], [6.371, 5.553, 13.068], [6.949, 1.222, 13.944], [2.222, 3.814, 13.498], [8.692, 0.008, 15.09], [1.458, 0.375, 18.711], [5.849, 6.736, 15.453], [5.294, 5.804, 17.809], [10.393, 10.325, 13.78], [0.852, 7.302, 16.244]]}, "notes_on_the_results": {"known_limit": "Where our DFT code holds a lanthanide's 4f shell in the core, it uses pslibrary's PAW files with an added f projector. That projector was set by agreement with VASP, so a repeat in VASP isn't wholly independent. "}, "run_times": ["melt and quench of 2 cells with the learned potential PET-MAD, 64 runs (164 atoms): 2,869 to 5,592 s each on 4 vCPUs (AMD EPYC, Intel Xeon).", "r²SCAN relaxation in our DFT code, 127 runs (164 atoms): 146 to 1,504 s each on 16 vCPUs (AMD EPYC, Intel Xeon).", "HSE06 single point in our DFT code, 4 runs (164 atoms): 504 to 680 s each on 16 vCPUs (AMD EPYC, Intel Xeon)."]}